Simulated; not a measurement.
{"material": "amorphous SiO₂/largely crystalline HfO₂ with an oxide layer of 75% Ho and 25% Gd", "family": "dipole layers between amorphous silica and largely crystalline hafnia", "design": {"dopant": "Ho", "codopant": "Gd", "share": 25}, "added_cations_1e14_per_cm2": {"Gd": 1.81, "Ho": 5.44}, "method": "Learned potentials made this structure. NEP89 quenched the two films, and PET-MAD relaxed them, and then, with every mass set to 25 u, melted the middle of the stack at 5000 K, held it at 3200 K for 4.5 ps, cooled it to 1400 K in 9 ps and then to 100 K, and relaxed it. r²SCAN in VASP at 420 eV (PAW, Γ point, dipole correction) then relaxed it for up to 12 steps, towards 0.12 eV/Å. Atoms tagged 0 stayed where the potentials put them, and those tagged 2 moved as one body. A threshold shift is the vacuum step of a blank, which is the same stack with a layer of HfO₂, less this stack's. The learned potential is poor for open 4f shells, so it melted Y in place of Gd, and only the DFT relaxation tells the two apart. There Gd is trivalent, with its 4f electrons held in the core, so their levels are left out of the gap. The learned potential is poor for open 4f shells, so it melted Y in place of Ho, and only the DFT relaxation tells the two apart. There Ho is trivalent, with its 4f electrons held in the core, so their levels are left out of the gap. Our DFT code has no PAW file of Eu, Gd or Yb with 4f in the core, so VASP calculated these cells. The undoped ones are our DFT code's.", "check_against_measurements": "This method missed its check: for six elements, differences between mean shifts were 0.32 V off, where 0.25 was allowed and predicting no change gives 0.44. That supports a large change's direction, and not its size. The other quantities are unchecked. Measured with Gd alone, in other stacks: about −0.35 V from a cap of unknown dose, though +0.11 V without the gate's silicon overlayer (Caraveo-Frescas et al., Applied Physics Letters, 2012). No measured shift was compared for Ho.", "limits": "There is no silicon channel, gate metal or fixed charge, and the layer was put at the interface by hand. The potentials have no explicit long-range electrostatics. PET-MAD's energies favour large dipoles more than r²SCAN's do, so it probably exaggerates differences between layers. The slab's free faces can set its gap. The melt's height is fixed by an assumed volume for each oxide, which the added thickness mostly repeats.", "note": "This is one small glass. Its step scatters from glass to glass by 0.6 to 1.2 V, depending on the layer, so only the mean of many is a prediction. A state's shares are of its weight inside VASP's PAW spheres, and another division would give other shares.", "caution": "Some of these results are doubtful; see the notes after them.", "zero_of_the_shifts": "The blank only adds HfO₂ to HfO₂, which should shift nothing, yet its vacuum step lies 0.26 ± 0.05 V from that of the stack with no layer, for an unknown cause. So the zero of these shifts is unsure by about that much, and those from the blank were mostly more negative than the measured ones. This layer's mean shift is negative from the blank and positive from the stack with no layer, so the calculation doesn't show which way it moves a threshold.", "threshold_shift_of_all_cells_V": {"mean": -0.245, "standard_error": 0.076, "cells": 127, "mean_from_the_stack_with_no_layer": 0.015}, "r2SCAN": {"vacuum_step_hafnia_less_silica_eV": -1.276, "slab_gap_eV": 4.008, "highest_filled_state_shares": {"O": 0.91, "Si": 0.0, "Hf": 0.07, "Ho": 0.01, "Gd": 0.01}, "lowest_empty_state_shares": {"O": 0.15, "Si": 0.0, "Hf": 0.83, "Ho": 0.02, "Gd": 0.0}, "threshold_shift_V": -0.564, "largest_force_left_eV_per_angstrom": 0.061, "dopants": {"Gd": {"effective_coordination_number": 6.49, "oxygen_bond_angstrom": 2.358, "share_of_its_oxygens_on_Si": 0.29, "share_of_its_oxygens_on_Hf": 0.71}, "Ho": {"effective_coordination_number": 5.09, "oxygen_bond_angstrom": 2.26, "share_of_its_oxygens_on_Si": 0.3, "share_of_its_oxygens_on_Hf": 0.7}}, "Si_O_Si_bridges": 43, "oxygens_on_one_Si": 10, "O_O_bonds": 0}, "structure_from_the_learned_potentials": {"cell_angstrom": [10.5, 10.5, 29.0], "elements": "O Si O Si O O Si Si O Si O Si O O O O Si O O O O Si Si O O O Si O O O O O Si O O O O Si O O O O Si O O Si Si Si O O O Si O O Si O O O O O O Si Si O O O O O Si Si Si Si O Hf O O Hf O O O Hf Hf O O O Hf O Hf O Hf O O Hf O O O O Hf O O O O O Hf Hf O O Hf Hf O O Hf Hf O Hf O O Hf O O O O O O O O Hf O Hf O Hf O O O O O O Hf O O O Hf Hf Hf O O Ho O Ho Ho O Ho O O O Gd O O Ho O Ho O Gd O", "tags": "00111000011111000101011110011001010101110110101111110011011000000000001111222222211212111121222212111111212122222222212111122221112212121111211111111111111111111111", "positions_angstrom": [[10.264, 2.8, 5.288], [2.263, 7.018, 6.832], [5.553, 5.304, 12.245], [8.272, 0.736, 13.249], [3.615, 5.658, 10.48], [3.798, 2.827, 8.077], [10.419, 5.594, 7.328], [8.931, 3.667, 5.797], [3.517, 6.931, 5.829], [6.335, 6.278, 13.341], [4.356, 0.958, 9.837], [3.905, 2.49, 9.659], [10.21, 4.878, 12.536], [5.858, 9.433, 10.724], [2.628, 7.058, 8.413], [5.298, 7.05, 7.653], [6.586, 6.3, 8.245], [9.508, 10.489, 13.947], [7.691, 7.498, 8.31], [9.021, 6.377, 10.477], [1.378, 5.684, 6.649], [1.854, 1.394, 11.559], [6.023, 9.156, 12.33], [8.936, 2.918, 9.798], [9.372, 0.563, 9.314], [4.754, 1.205, 6.136], [3.985, 2.627, 6.473], [6.906, 1.213, 9.959], [5.386, 6.646, 14.595], [5.816, 10.239, 8.107], [1.142, 0.468, 5.918], [6.622, 7.679, 12.527], [9.658, 3.0, 8.358], [4.582, 9.298, 13.09], [2.437, 2.69, 5.925], [0.985, 2.328, 12.497], [10.167, 6.987, 8.104], [10.214, 6.233, 11.605], [4.945, 3.5, 10.392], [6.979, 10.284, 12.988], [7.506, 3.908, 5.011], [2.62, 8.087, 10.956], [5.737, 0.149, 9.664], [3.308, 9.922, 7.228], [1.033, 0.163, 10.844], [5.055, 7.336, 6.066], [0.118, 10.082, 9.619], [9.094, 7.422, 9.227], [6.22, 5.745, 9.718], [8.762, 1.297, 11.819], [9.78, 8.723, 9.904], [5.132, 5.089, 10.704], [1.452, 8.335, 6.324], [1.031, 9.946, 8.325], [2.489, 6.797, 10.05], [2.475, 2.555, 10.478], [5.306, 8.948, 5.842], [1.157, 5.954, 10.694], [10.418, 7.532, 12.507], [5.923, 6.235, 5.2], [10.247, 4.506, 8.51], [1.723, 9.815, 6.903], [6.281, 4.722, 5.772], [6.855, 5.044, 7.261], [4.933, 3.802, 5.844], [8.547, 2.899, 7.18], [9.44, 5.187, 6.107], [0.447, 2.175, 7.773], [0.943, 2.064, 6.203], [4.836, 10.209, 6.801], [3.681, 0.056, 13.661], [8.445, 1.467, 10.279], [3.987, 7.813, 20.346], [0.747, 9.344, 18.276], [0.53, 6.429, 23.926], [0.525, 8.87, 23.988], [9.279, 2.483, 23.565], [2.275, 6.478, 21.967], [4.025, 6.428, 23.924], [2.276, 1.23, 21.983], [2.276, 7.724, 23.556], [2.234, 5.182, 15.567], [2.473, 3.561, 14.534], [9.276, 9.203, 22.174], [7.774, 0.023, 16.194], [5.778, 2.482, 23.565], [4.017, 0.127, 20.377], [5.665, 6.924, 19.826], [7.504, 0.334, 20.22], [4.192, 4.053, 18.155], [5.773, 6.482, 21.967], [0.658, 2.376, 19.639], [0.529, 5.065, 22.449], [2.276, 3.948, 22.168], [7.527, 8.871, 23.989], [0.527, 3.627, 23.984], [7.542, 5.284, 20.28], [9.276, 7.726, 23.558], [5.909, 0.559, 17.985], [3.912, 5.255, 19.973], [5.428, 8.123, 18.068], [7.41, 7.87, 19.933], [4.578, 2.85, 16.64], [9.124, 6.59, 19.89], [4.027, 10.317, 22.465], [1.791, 7.679, 18.389], [9.279, 6.478, 21.971], [9.684, 0.291, 15.901], [7.528, 10.318, 22.468], [5.778, 3.953, 22.17], [7.528, 1.185, 23.942], [2.277, 2.48, 23.566], [0.527, 10.317, 22.466], [9.28, 3.948, 22.166], [7.53, 5.065, 22.447], [0.53, 1.183, 23.942], [4.025, 8.869, 23.986], [9.428, 1.192, 19.854], [4.028, 1.183, 23.941], [2.056, 0.4, 17.937], [0.171, 2.05, 16.137], [7.848, 2.031, 14.161], [5.901, 5.53, 18.114], [5.778, 9.207, 22.178], [7.53, 3.628, 23.98], [5.777, 1.234, 21.983], [5.776, 7.725, 23.556], [4.442, 0.968, 14.756], [2.458, 6.658, 19.927], [3.684, 2.487, 19.388], [4.026, 5.064, 22.449], [2.276, 9.203, 22.175], [9.201, 5.437, 18.176], [9.278, 1.229, 21.985], [0.595, 10.286, 20.271], [7.525, 6.43, 23.92], [0.144, 9.053, 16.324], [2.296, 1.186, 19.808], [9.612, 8.041, 18.579], [9.544, 0.16, 18.144], [4.026, 3.626, 23.982], [5.573, 1.294, 19.753], [5.605, 6.84, 16.58], [7.506, 4.199, 18.344], [0.541, 5.736, 20.286], [2.215, 3.778, 17.367], [6.306, 1.662, 15.962], [3.758, 5.781, 16.79], [1.867, 8.187, 12.986], [2.661, 1.857, 16.005], [0.177, 5.174, 15.859], [9.582, 7.039, 16.568], [7.529, 7.463, 16.556], [5.98, 3.154, 19.071], [7.737, 3.622, 16.428], [7.372, 9.376, 18.148], [2.348, 9.943, 14.325], [8.748, 2.78, 18.943], [0.1, 3.574, 17.794], [7.662, 5.523, 13.864], [8.958, 3.981, 14.425], [2.226, 6.189, 13.847], [1.852, 4.288, 12.414], [3.192, 0.857, 12.316]]}, "structure_after_r2SCAN": {"cell_angstrom": [10.5, 10.5, 29.0], "elements": "O Si O Si O O Si Si O Si O Si O O O O Si O O O O Si Si O O O Si O O O O O Si O O O O Si O O O O Si O O Si Si Si O O O Si O O Si O O O O O O Si Si O O O O O Si Si Si Si O Hf O O Hf O O O Hf Hf O O O Hf O Hf O Hf O O Hf O O O O Hf O O O O O Hf Hf O O Hf Hf O O Hf Hf O Hf O O Hf O O O O O O O O Hf O Hf O Hf O O O O O O Hf O O O Hf Hf Hf O O Ho O Ho Ho O Ho O O O Gd O O Ho O Ho O Gd O", "tags": "00111000011111000101011110011001010101110110101111110011011000000000001111222222211212111121222212111111212122222222212111122221112212121111211111111111111111111111", "positions_angstrom": [[10.264, 2.8, 5.288], [2.263, 7.018, 6.832], [5.682, 5.211, 12.184], [8.252, 0.673, 13.047], [3.596, 5.751, 10.566], [3.798, 2.827, 8.077], [10.419, 5.594, 7.328], [8.931, 3.667, 5.797], [3.517, 6.931, 5.829], [6.377, 6.268, 13.246], [4.265, 0.951, 9.818], [3.812, 2.481, 9.647], [10.18, 4.886, 12.434], [5.861, 9.492, 10.68], [2.628, 7.058, 8.413], [5.298, 7.05, 7.653], [6.586, 6.3, 8.245], [9.511, 10.457, 13.731], [7.691, 7.498, 8.31], [8.968, 6.385, 10.442], [1.378, 5.684, 6.649], [1.672, 1.422, 11.465], [5.974, 9.161, 12.275], [8.97, 2.861, 9.803], [9.209, 0.524, 9.018], [4.754, 1.205, 6.136], [3.985, 2.627, 6.473], [6.782, 1.355, 9.837], [5.259, 6.556, 14.371], [5.816, 10.239, 8.107], [1.142, 0.468, 5.918], [6.576, 7.68, 12.426], [9.658, 3.0, 8.358], [4.513, 9.315, 12.99], [2.437, 2.69, 5.925], [0.865, 2.374, 12.436], [10.167, 6.987, 8.104], [10.157, 6.265, 11.564], [4.789, 3.514, 10.421], [6.897, 10.277, 12.985], [7.506, 3.908, 5.011], [2.531, 8.191, 10.912], [5.672, 0.2, 9.636], [3.308, 9.922, 7.228], [0.804, 0.265, 10.734], [5.055, 7.336, 6.066], [-0.019, 10.121, 9.497], [9.077, 7.432, 9.204], [6.171, 5.712, 9.682], [8.709, 0.946, 11.54], [9.704, 8.757, 9.866], [5.097, 5.087, 10.696], [1.452, 8.335, 6.324], [1.031, 9.946, 8.325], [2.463, 6.868, 10.048], [2.346, 2.562, 10.392], [5.306, 8.948, 5.842], [1.106, 6.047, 10.64], [10.299, 7.56, 12.481], [5.923, 6.235, 5.2], [10.247, 4.506, 8.51], [1.723, 9.815, 6.903], [6.281, 4.722, 5.772], [6.855, 5.044, 7.261], [4.933, 3.802, 5.844], [8.547, 2.899, 7.18], [9.44, 5.187, 6.107], [0.447, 2.175, 7.773], [0.943, 2.064, 6.203], [4.836, 10.209, 6.801], [3.581, 0.069, 13.504], [8.352, 1.404, 10.082], [3.752, 7.787, 19.928], [0.545, 9.324, 17.873], [0.319, 6.441, 23.481], [0.314, 8.883, 23.542], [9.068, 2.495, 23.12], [2.064, 6.49, 21.522], [3.814, 6.44, 23.479], [2.066, 1.243, 21.538], [2.064, 7.736, 23.111], [2.062, 5.288, 15.376], [2.369, 3.679, 14.342], [9.065, 9.215, 21.729], [7.664, 0.161, 15.829], [5.567, 2.495, 23.12], [3.814, 0.132, 19.946], [5.477, 6.959, 19.459], [7.307, 0.374, 19.792], [4.035, 4.094, 17.846], [5.562, 6.494, 21.522], [0.484, 2.381, 19.262], [0.318, 5.078, 22.004], [2.065, 3.961, 21.723], [7.316, 8.883, 23.544], [0.316, 3.64, 23.539], [7.353, 5.301, 19.871], [9.065, 7.739, 23.113], [5.715, 0.657, 17.549], [3.757, 5.236, 19.659], [5.22, 8.214, 17.779], [7.233, 7.876, 19.557], [4.451, 2.974, 16.297], [8.906, 6.618, 19.452], [3.816, 10.329, 22.02], [1.57, 7.673, 18.006], [9.068, 6.491, 21.525], [9.567, 0.434, 15.645], [7.317, 10.331, 22.023], [5.567, 3.965, 21.725], [7.317, 1.198, 23.497], [2.066, 2.493, 23.12], [0.316, 10.33, 22.021], [9.069, 3.961, 21.721], [7.319, 5.077, 22.002], [0.319, 1.196, 23.497], [3.814, 8.881, 23.541], [9.245, 1.238, 19.445], [3.817, 1.195, 23.496], [1.82, 0.422, 17.51], [-0.089, 2.278, 15.83], [7.893, 2.07, 13.817], [5.739, 5.59, 17.755], [5.567, 9.219, 21.733], [7.319, 3.64, 23.535], [5.566, 1.247, 21.538], [5.565, 7.737, 23.111], [4.33, 1.109, 14.472], [2.271, 6.619, 19.495], [3.496, 2.452, 18.939], [3.815, 5.077, 22.004], [2.065, 9.216, 21.73], [8.92, 5.506, 17.727], [9.067, 1.242, 21.539], [0.402, 10.293, 19.852], [7.314, 6.442, 23.475], [-0.076, 9.079, 15.957], [2.1, 1.168, 19.385], [9.402, 8.064, 18.15], [9.383, 0.194, 17.77], [3.815, 3.638, 23.536], [5.36, 1.323, 19.332], [5.363, 6.932, 16.308], [7.307, 4.21, 17.96], [0.327, 5.678, 19.807], [2.065, 3.844, 17.092], [6.187, 1.766, 15.59], [3.526, 5.908, 16.632], [1.718, 8.285, 12.902], [2.565, 1.964, 15.736], [0.037, 5.258, 15.615], [9.287, 7.109, 16.081], [7.262, 7.6, 16.218], [5.792, 3.201, 18.753], [7.504, 3.61, 16.07], [7.189, 9.431, 17.755], [2.294, 9.97, 14.267], [8.592, 2.845, 18.567], [-0.047, 3.734, 17.566], [7.753, 5.663, 13.849], [8.994, 3.946, 14.259], [2.127, 6.311, 13.69], [1.852, 4.332, 12.245], [2.99, 0.771, 12.153]]}, "notes_on_the_results": {"known_limit": "Where our DFT code holds a lanthanide's 4f shell in the core, it uses pslibrary's PAW files with an added f projector. That projector was set by agreement with VASP, so a repeat in VASP isn't wholly independent. "}, "run_times": ["melt and quench of 2 cells with the learned potential PET-MAD, 64 runs (164 atoms): 2,476 to 5,236 s each on 4 vCPUs (AMD EPYC, Intel Xeon).", "r²SCAN relaxation in VASP, 128 runs (164 atoms): 1,748 to 6,874 s each on 16 vCPUs (AMD EPYC, Intel Xeon).", "HSE06 single point in VASP, 4 runs (164 atoms): 1,313 to 2,103 s each on 16 vCPUs (AMD EPYC, Intel Xeon)."]}